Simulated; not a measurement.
{"formula": "Ag2Al5", "space_group": "R-3m", "property": "Bader charges", "method": {"name": "r²SCAN, with Bader's analysis of the density", "program": "our DFT code", "known_error": "In our tests on over 100 crystals, our DFT code's and VASP's mean charges of an element differed by 0.01 e in the median, and by about 0.3 e at most, in perchlorates, where our DFT code's match a calculation with all the electrons."}, "notes": ["Sites are numbered by element in the order of the structure's list, and are given only where an element's atoms differ by 0.05 e or more.", "A Bader charge is not an oxidation state: in a salt it's usually smaller, and in an alloy it also counts how the atoms share the space.", "Our own script averages the atoms' charges, and gives any maximum of the density on a bond between two like atoms of a non-metal or metalloid to those atoms.", "Electrons between the atoms, as in an electride, count as an atom's unless the density has a maximum there."], "structure": {"cell": {"a": 2.901, "c": 46.973}, "sites": [["Ag", "6c", 0, 0, 0.4286], ["Al", "3a", 0, 0, 0], ["Al", "6c", 0, 0, 0.1428], ["Al", "6c", 0, 0, 0.2858]], "relaxed_in": "r²SCAN", "starting_structure": "a calculated one from the Alexandria database"}, "values": {"mean_charges_e": {"Ag": -0.68, "Al": 0.27}, "charges_of_unlike_sites_e": {"Al1": 0.02, "Al2": 0.35, "Al3": 0.32}, "mean_basin_volumes_Å3": {"Ag": 19.5, "Al": 15.0}}, "ground_state": {"method": "r²SCAN", "program": "our DFT code", "energy_above_hull_meV_per_atom": 13, "magnetic_order": "none"}, "run_times": {"this_property": ["Our DFT code, r²SCAN single point with Bader charges (7 atoms, 968 k-points): 20 s on 4 vCPUs (AMD EPYC)."]}}